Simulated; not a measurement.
{"formula": "LaSc2MgAu4", "space_group": "R-3m", "property": "electric field gradients and quadrupole couplings", "method": {"name": "r²SCAN", "program": "dft", "known_error": "These runs use's own PAW data, which differ from the ground state's."}, "notes": ["The gradients are for atoms at rest. Vzz is the tensor's principal value of largest size. A coupling is the size of eQVzz/h, for the isotope's tabulated quadrupole moment Q (Stone, IAEA, INDC(NDS)-0833, 2021). A site's number counts its element's sites in the structure's order.", "Spin–orbit coupling is left out, which can move the gradients at and beside Au. In our tests it moved some heavy elements' by next to nothing, and Bi's in Bi₂Se₃ by over half."], "caution": "Some of these results are doubtful; see the notes after them.", "structure": {"cell": {"a": 4.718, "c": 26.618}, "sites": [["La", "3a", 0, 0, 0], ["Sc", "6c", 0, 0, 0.2364], ["Mg", "3b", 0, 0, 0.5], ["Au", "6c", 0, 0, 0.1255], ["Au", "6c", 0, 0, 0.3979]], "relaxed_in": "r²SCAN", "starting_structure": "a calculated one from the Alexandria database"}, "values": {"sites": {"La": {"Vzz_1e21_V_per_m2": -6.35, "asymmetry": 0.0, "isotope": "139La", "quadrupole_coupling_size_MHz": 31.6, "highest_NQR_line_MHz": 6.78}, "Sc": {"Vzz_1e21_V_per_m2": 4.33, "asymmetry": 0.0, "isotope": "45Sc", "quadrupole_coupling_size_MHz": 23.0, "highest_NQR_line_MHz": 4.93}, "Mg": {"Vzz_1e21_V_per_m2": -0.28, "asymmetry": 0.0, "isotope": "25Mg", "quadrupole_coupling_size_MHz": 1.34, "highest_NQR_line_MHz": 0.401}, "Au1": {"Vzz_1e21_V_per_m2": 0.03}, "Au2": {"Vzz_1e21_V_per_m2": 2.77, "asymmetry": 0.0, "Vzz_axis": "along c (towards a neighbouring Mg)", "isotope": "197Au", "quadrupole_coupling_size_MHz": 36.6, "highest_NQR_line_MHz": 18.3}}}, "ground_state": {"method": "r²SCAN", "program": "dft", "energy_above_hull_meV_per_atom": 39, "magnetic_order": "none"}, "notes_on_the_results": {"notes": ["At Au1, a coarser mesh of k-points changes the gradient by 44%.", "By Löwdin's projections in the DFT code, Au1's d orbitals hold 9.65 electrons, and dxy + dx²−y² − (dxz + dyz)/2 − dz² is 0.00, with z along the axis of Vzz; Au2's d orbitals hold 9.62 electrons, and dxy + dx²−y² − (dxz + dyz)/2 − dz² is −0.04, with z along the axis of Vzz. These counts move charge from anions to cations, so they compare only between sites with like neighbours, and to about 0.03 electron. A positive imbalance makes Vzz more positive, but uneven p orbitals, which aren't counted, often outweigh it.", "The gradient at Au1 and Au2 is less sure than the known error says. Those of linear gold(I) were 11 to 38% too small, and those of square-planar gold(III) up to 1.9 mm/s off, most of all where the measured one is near zero.", "At La, Sc and Mg, a coarser mesh of k-points may change the gradient by up to a quarter, or by 0.04 × 10²¹ V/m² where it is small.", "At Au1 the asymmetry comes out as 0.00, with Vzz along c (towards a neighbouring Sc), and 197Au's coupling and highest NQR line as 0.451 and 0.226 MHz. Only Vzz is given as a value, and it shows only that the gradient is near zero, since in a metal so small a one may be mostly the k-mesh's noise."]}, "run_times": {"this_property": ["r²SCAN single point with electric field gradients (8 atoms, 2,916 k-points): 2.3 min on 4 vCPUs (Intel Xeon).", "r²SCAN single point with electric field gradients on a coarser k-mesh as a check (8 atoms, 1,323 k-points): 49 s on 4 vCPUs (Intel Xeon).", "r²SCAN single point (8 atoms, 578 k-points): 27 s on 4 vCPUs (AMD EPYC).", "Together these used 14 vCPU-minutes."]}}